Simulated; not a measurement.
{"formula": "RbBiPo2", "space_group": "R-3m", "property": "refractive index and optical absorption", "method": {"name": "r²SCAN+rVV10 by independent particles, moved to HSE06's gap, without excitons, local fields, phonons or spin–orbit coupling", "program": "dft", "known_error": "In our test on PbTe, whose gap spin–orbit coupling nearly closes, this method falsely made it a solar cell of 28% efficiency."}, "notes": ["If p, d or f levels of Bi and Po form a band edge, spin–orbit coupling mixes them, which can shrink the spread between polarisations.", "The onsets share the error of HSE06's gap. In our tests on 56 compounds of Tl, Pb or Bi, HSE06 without spin–orbit coupling missed the measured gap by 0.5 eV on average, and was usually too wide.", "Coordinates of k are in the reciprocal axes of the conventional cell.", "The remaining notes are on the crystal's structure and ground state.", "Nearly all the compounds of Po from which the hull is built are copies of like elements' compounds, so a missing competing phase is likelier than usual.", "Without spin–orbit coupling, the gap in r²SCAN+rVV10 of a compound of Pb, Bi or Po can be far wider than the real one, as it is in PbTe and Bi₂Te₃.", "With spin–orbit coupling a gap in r²SCAN+rVV10 is usually too narrow, so it needn't be nearer the real one than the gap without."], "caution": "Some of these results are doubtful; see the notes after them.", "values": {"refractive_index_at_long_wavelengths": 3.76, "electronic_permittivity": 14.2, "refractive_index_at_589_nm": 4.62, "refractive_index_at_589_nm_by_polarisation": {"across c": 4.73, "along c": 4.39}, "birefringence_at_long_wavelengths": 0.674, "birefringence_at_589_nm": 0.347, "abbe_number": null, "onset_of_direct_absorption_at_1_per_μm_eV": 1.04, "onset_above_band_gap_eV": 0.16, "onset_of_direct_absorption_at_10_per_μm_eV": 1.52, "direct_absorption_at_589_nm_per_μm": 31, "efficiency_of_an_ideal_solar_cell_0.5_μm_thick_by_direct_absorption_percent": 24.9}, "structure": {"cell": {"a": 4.66, "c": 26.093}, "sites": [["Rb", "3a", 0, 0, 0], ["Bi", "3b", 0, 0, 0.5], ["Po", "6c", 0, 0, 0.2355]], "relaxed_in": "r²SCAN+rVV10", "starting_structure": "a guess, made by putting other elements into another crystal's structure, with its cell estimated from like compounds, by learned potentials and a fit to DFT's volumes"}, "ground_state": {"method": "r²SCAN+rVV10", "program": "dft", "energy_above_hull_meV_per_atom": 0, "magnetic_order": "none"}, "notes_on_the_results": {"notes": ["Spin–orbit coupling takes much of HSE06's gap, so this spectrum, which lacks it, may be far from the real one.", "Every transition is moved up by 0.14 eV, which makes the least direct gap 1.01 eV, as in HSE06. The band gap in HSE06 is 0.88 eV, and without phonons nothing is absorbed between the two.", "The transition across r²SCAN+rVV10's least direct gap, at the zone-boundary point k = (0, 0, 1.5), is allowed: its Kane energy 2|p|²/m is 9.04 eV, as a mean over polarisations (14 across c and 0.00 along c). That is summed over the 2 transitions within about 0.03 eV of the lowest.", "Some polarisation reaches 1 per μm at 1.02 eV, and at 1.46 eV all of them do, a spread of 0.44 eV. By axis, it is first reached at 1.02 eV across c and 1.46 eV along c.", "Up to 8 eV, the mean ε₂, smoothed by 0.1 eV, has peaks of 23 at 2.6 eV, 2.4 at 6.4 eV and 2.8 at 7.7 eV.", "Light of 589 nm lies above the direct gap, so the index there is the real part of a complex one, which we haven't tested and which can change fast with the wavelength. The mean index doesn't rise from 656 nm to 486, where it is 4.42 and 4.41, so it has no Abbe number.", "The mean indices, the absorption, its onsets and the efficiency are from n and k averaged over the three principal polarisations, whose permittivities are the eigenvalues of the complex tensor. The electronic permittivity is the mean of those eigenvalues in the static limit, and so needn't be the mean index squared. At 589 nm the three polarisations have indices of 4.39, 4.73 and 4.73, and coefficients 4πk/λ of 12, 41 and 41 per μm. Where the polarisations differ much, a real film or powder can be far from their mean, depending on its grains' size and orientation.", "Sunlight (AM1.5G) offers 52.1 mA/cm² above the band gap of 0.88 eV, of which a film 500 nm thick on a mirror, with no reflection at its front, absorbs 45.9 by direct transitions. With only the radiative loss of a perfect absorber with that gap, a film's efficiency would be 24.9%.", "Spin–orbit coupling, which is left out, leaves little or no band gap, and may move the onsets too. A solar cell's efficiency could be far from this one."]}, "run_times": {"this_property": ["HSE06 single point with band energies (4 atoms, 100 k-points, bands at 4 k-points): 13 s on 16 vCPUs (AMD EPYC).", "r²SCAN+rVV10 single point with independent-particle optics, 2 runs (4 atoms, 242 k-points): 28 s (1 k-point for the optics, 8 empty bands) and 16 min (28 empty bands, k·p interpolation between the k-points) on 4 vCPUs (Intel Xeon).", "Together these used 68 vCPU-minutes."]}}